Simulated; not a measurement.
{"series": "Sc(N(CH3)2)3* → Sc(N(CH3)2)2* + N(CH3)2* on Al₃Sc(111)", "what_changes": "the layer that covers the face", "about": "These values are gathered from the members' own records, and the series may have further members that aren't given here. A pair of members is compared in the methods that have both. The methods disagree on it if two put it in opposite orders, each by more than any stated margin, and it's otherwise too close to tell if one is within that margin. Signs are counted likewise. A percentage is null where the mean size is within the margin. Agreement between methods doesn't show that they're right.", "quantities": [{"quantity": "the top above the free molecule, in eV", "methods_and_checks": ["Plane-wave PAW DFT. rev-vdW-DF2 made the structures and vibrations, from starts that learned potentials proposed, and r²SCAN+rVV10, optB88-vdW and RPBE are single points on those structures. optB88-vdW is close kin to rev-vdW-DF2, so their agreement shows little. RPBE has no dispersion, so it binds large fragments too weakly, to the slab and to each other. A star marks what is adsorbed. Energies are electronic, with no zero-point energy unless they say so. PET-MAD ran with D3 dispersion. A covered cell keeps its whole layer, and no barrier to getting through that is counted. Against 15 barriers of small molecules on Ru, Rh, Ir and NiAl, derived from measurements (three are those of functionals that match molecular beams, one of them RPBE), the mean absolute error was 0.41 eV (46% of the mean size) in rev-vdW-DF2, 0.50 (55%) in r²SCAN+rVV10, 0.35 (39%) in optB88-vdW and 0.16 (18%) in RPBE. On average rev-vdW-DF2 put the 7 from the gas 0.56 eV (77%) too low, the 5 splittings on the surface 0.29 eV (31%) too low and the 3 recombinations 0.28 eV (22%) too high. In rev-vdW-DF2, 29 differences between them of over 0.2 eV (0.87 on average) were 58% off, and 86% had the right sign. So rev-vdW-DF2 missed our pass mark (0.2 eV and 25%, with differences under 50% off and 85% right in sign). RPBE met it. Trends between faces are barely tested. No measured case had a halogen, a precursor or a large ligand, or was on Mo or a silicide. That check is of clean faces. Among spectators only two values were checked, water's binding among O on Ru and CO's barrier to burning among O on Rh (with 0.44 of a layer, against the measured 0.5), and the mean absolute error was 0.18 eV (20% of the mean size) in rev-vdW-DF2, 0.33 (37%) in r²SCAN+rVV10, 0.18 (21%) in optB88-vdW and 0.27 (30%) in RPBE. These are too few for a pass."], "members": [{"member": "none", "rev-vdW-DF2": -2.01, "r²SCAN+rVV10": -2.19, "optB88-vdW": -2.11, "RPBE": -0.27}, {"member": "CH3CH(CH2)CH3*, 7 in the cell, or 3.4 a nm² (CH3CH(CH2)CH3 is isobutyl, C4H9)", "note": "Its own record lists doubts.", "r²SCAN+rVV10": 0.32, "optB88-vdW": 0.34, "RPBE": 4.42}, {"member": "N(CH3)2*, 7 in the cell, or 3.4 a nm²", "note": "Its own record lists doubts. ", "rev-vdW-DF2": -0.14, "r²SCAN+rVV10": -0.2, "optB88-vdW": -0.4, "RPBE": 2.69}, {"member": "C2H5*, 11 in the cell, or 5.4 a nm²", "note": "Its own record lists doubts. ", "rev-vdW-DF2": 0.99, "r²SCAN+rVV10": 0.93, "optB88-vdW": 0.66, "RPBE": 3.16}, {"member": "CH3*, 14 in the cell, or 6.9 a nm²", "note": "Its own record lists doubts.", "rev-vdW-DF2": -0.32, "r²SCAN+rVV10": -0.63, "optB88-vdW": -0.55, "RPBE": 2.54}, {"member": "H*, 21 in the cell, or 10.3 a nm²", "note": "Its own record lists doubts.", "rev-vdW-DF2": -1.17, "r²SCAN+rVV10": -1.2, "optB88-vdW": -1.42, "RPBE": 0.88}, {"member": "Sc*, 21 in the cell, or 10.3 a nm²", "note": "Its own record lists doubts.", "rev-vdW-DF2": -3.89, "r²SCAN+rVV10": -4.25, "optB88-vdW": -4.02, "RPBE": -2.42}, {"member": "Al*, 31 in the cell, or 15.3 a nm²", "note": "On the lowest proposed path DFT couldn't converge this step's saddle, so the barrier is only an estimate, which may be too high or too low. Its own record lists doubts.", "rev-vdW-DF2": -3.56, "r²SCAN+rVV10": -3.27, "optB88-vdW": -3.94, "RPBE": -1.53}]}]}